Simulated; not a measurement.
{"material": "amorphous Si₆₀B₄₀ oxide", "nominal_atomic_percent": {"B": 14.29, "O": 64.29, "Si": 21.43}, "how_its_cells_were_made": "The learned potential PET-MAD-S 1.6 cooled 6 melts of about 98 atoms (starting temperature 4300 to 4500 K) at 120 K/ps, with its pressure corrected to DFT's, to 45% of their starting temperature, and then to 300 K in a few ps. VASP, in r²SCAN+rVV10 without spin, then relaxed each glass's atoms and volume at 0 K. Springs kept the hot anions from pairing. So fast a quench leaves more disorder than a real glass has, and the composition may really crystallise or unmix.", "cell": "Number 1 of 6. One cell's values scatter about the glass's.", "atoms_in_the_cell": {"B": 14, "O": 63, "Si": 21}, "structure": {"method": "A learned potential's quench, last relaxed in r²SCAN+rVV10 by our DFT code.", "cubic_cell_side_angstrom": 11.195, "positions_angstrom": {"B": [[8.87, 5.57, 10.1], [4.67, 10.26, 8.6], [0.5, 8.47, 10.72], [3.26, 0.23, 6.83], [8.97, 7.38, 2.31], [5.69, 0.92, 9.32], [10.94, 5.68, 6.99], [3.92, 8.15, 9.36], [2.63, 9.84, 5.06], [7.05, 0.88, 5.39], [10.51, 10.18, 9.5], [8.71, 3.61, 8.49], [0.14, 1.39, 5.88], [0.93, 8.14, 4.43]], "O": [[7.47, 3.82, 7.95], [10.75, 3.49, 1.56], [4.07, 0.1, 7.91], [0.93, 10.74, 2.56], [11.03, 8.49, 5.19], [8.37, 5.3, 0.14], [3.09, 10.61, 4.04], [8.22, 3.11, 1.8], [6.67, 1.34, 8.48], [0.98, 4.2, 3.69], [3.16, 0.62, 1.71], [7.15, 2.07, 5.98], [10.01, 1.22, 2.54], [6.38, 4.99, 1.77], [5.32, 8.23, 1.34], [3.63, 8.81, 10.54], [2.68, 10.29, 6.33], [7.79, 7.76, 1.75], [5.06, 3.02, 7.24], [3.93, 5.1, 3.08], [10.72, 5.26, 5.7], [2.12, 3.09, 1.55], [4.85, 1.82, 9.94], [0.8, 7.4, 3.3], [2.99, 9.15, 1.85], [3.32, 3.98, 5.59], [6.7, 3.37, 10.89], [3.01, 1.48, 6.36], [9.37, 2.46, 8.14], [5.55, 10.74, 9.52], [10.02, 6.98, 1.55], [1.91, 4.96, 10.06], [3.4, 6.6, 0.59], [4.4, 8.93, 8.36], [5.97, 6.85, 3.5], [1.07, 5.57, 1.46], [0.09, 0.91, 7.16], [4.4, 4.5, 10.41], [9.1, 7.42, 3.68], [0.53, 2.68, 9.23], [0.14, 9.77, 10.53], [0.02, 0.54, 4.82], [9.28, 4.54, 9.29], [10.32, 0.33, 9.4], [6.28, 10.95, 5.78], [0.37, 7.54, 9.72], [0.51, 4.95, 7.84], [2.68, 3.5, 8.08], [0.29, 2.75, 5.76], [4.66, 2.7, 1.14], [9.04, 6.87, 9.7], [6.5, 9.39, 3.45], [3.73, 2.44, 3.55], [5.73, 4.19, 4.3], [9.84, 9.93, 3.38], [9.9, 9.23, 8.7], [10.37, 6.86, 7.4], [3.72, 6.79, 9.23], [0.97, 8.09, 0.74], [8.36, 9.24, 5.39], [7.81, 0.47, 4.3], [2.16, 8.58, 4.8], [9.69, 3.47, 3.97]], "Si": [[7.46, 4.18, 0.86], [4.1, 3.88, 4.19], [0.43, 7.0, 1.79], [10.79, 0.05, 3.33], [2.54, 10.55, 2.5], [10.19, 7.62, 8.82], [5.11, 3.12, 10.85], [3.51, 2.97, 6.84], [6.58, 2.57, 7.42], [7.22, 10.15, 4.67], [5.58, 5.33, 3.12], [9.63, 2.79, 2.49], [10.71, 1.62, 8.51], [9.61, 8.74, 4.47], [6.39, 8.07, 2.51], [11.01, 3.95, 4.79], [3.78, 8.18, 0.83], [0.97, 4.09, 2.06], [3.32, 5.71, 10.4], [3.4, 2.19, 1.98], [1.37, 4.03, 8.83]]}}, "density": {"method": "The volume that VASP's r²SCAN+rVV10 gave after the learned potential's quench.", "known_error": "It was 4% from the measured density (root mean square) in 45 oxide glasses and dense films.", "g_per_cm3": 2.07}, "thermal_conductivity": {"method": "Calculated by the harmonic theory of Allen and Feldman, in r²SCAN+rVV10 without spin, by our plane-wave PAW DFT code. That relaxed the cell's atoms again at its volume, to 0.003 eV/Å, and found its force constants by perturbation theory, at 500 eV and Γ. They were interpolated to 4×4×4 wavevectors, with the long-ranged forces of the Born charges. A mode's diffusivity sums its couplings to the others by the heat flux, and we gave that sum's delta function a Gaussian's standard deviation of 1.8 meV, which is four spacings of the lower half of the modes. The modes have Bose–Einstein statistics, and the structure is frozen at every temperature. Anharmonicity, the long free paths of sound waves, any electrons' heat and a film's interfaces are left out.", "known_error": "It usually reads low, and it failed its check on films. For about 55 bulk oxide glasses at room temperature, it gave a median 0.8 of the measured value, and 0.65 to 1.1 for eight in ten. About a quarter of those were measured as diffusivities, which we multiplied by our own heat capacities. For 19 oxide and nitride films the median was 0.8 too, but that range was 0.5 to 1.6, and it predicted the changes between one laboratory's films no better than assuming none. In–Zn and In–Ga–Zn oxides read 0.45 to 0.75, and no oxide of Hf or Zr could be checked. Other temperatures are nearly unchecked, and the cold values can be much lower still, as Si₃N₄'s was at 100 K.", "at_300_k_w_per_m_k": 0.715, "along_x_y_and_z_at_300_k_w_per_m_k": [0.647, 0.858, 0.641], "by_temperature_w_per_m_k": {"100 K": 0.351, "150 K": 0.485, "200 K": 0.583, "250 K": 0.657, "300 K": 0.715, "400 K": 0.799, "500 K": 0.856, "600 K": 0.895}}, "dielectric_response": {"method": "Perturbation theory in r²SCAN+rVV10 by our DFT code, on a shifted 2×2×2 mesh, with the ions' part from the harmonic modes at Γ. One soft mode can dominate that part in a cell.", "known_error": "These weren't themselves checked against measurements. In 356 oxide cells both constants were a median 2% above those of a method in VASP, whose static constant erred by about 25% against measured oxides. That one was 1.6 to 1.8 times too high for five of nine films with much La or Zr, and only 0.4 to 0.6 of the four highest measured constants, those of Nb₂O₅, SrTa₂O₆, LaLuO₃ and a bismuth borate.", "electronic_dielectric_constant": 2.12, "static_dielectric_constant": 3.54, "mean_born_charges_e": {"B": 2.18, "O": -1.55, "Si": 3.19}}, "run_times": ["r²SCAN+rVV10 relaxation, perturbation theory with a field and Allen–Feldman sums in our DFT code (98 atoms): 435 s on 16 vCPUs (AMD EPYC)."]}